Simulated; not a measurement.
{"formula": "Ba2InSbSe5", "space_group": "Cmc2_1", "property": "point defect", "of": {"defect": "Ba vacancy", "site": ["Ba", "4a", 0, 0.1134, 0]}, "method": {"name": "r²SCAN+rVV10 supercell at one k-point, searched from several starting structures in PBEsol, corrected for its size, and set against HSE06's band edges", "program": "VASP 6.6.1, with our DFT code for the band edges and the permittivity, and pydefect 0.10.1 for the correction"}, "notes": ["At a charge of 0 or above, the vacancy's holes can bond the anions around it in many ways. So further starting structures brought those anions together, or moved one towards the empty site. The most promising new structures, if any, were also relaxed in r²SCAN+rVV10, and count where it finds them clearly lower. A still lower one isn't ruled out.", "Only the nearest neighbours are listed, so longer bonds may be left out.", "The remaining notes are on the crystal's structure and ground state.", "Without spin–orbit coupling, a narrow gap in r²SCAN+rVV10 of a compound of Sb, Te, Hg or Tl can be too wide as well as too narrow."], "caution": "Some of these results are doubtful; see the notes after them.", "structure": {"cell": {"a": 4.304, "b": 19.022, "c": 13.157}, "sites": [["Ba", "4a", 0, 0.1134, 0], ["Ba", "4a", 0, 0.1297, 0.3788], ["In", "4a", 0, 0.4393, 0.2418], ["Sb", "4a", 0, 0.218, 0.6658], ["Se", "4a", 0, 0.0439, 0.6306], ["Se", "4a", 0, 0.2836, 0.0252], ["Se", "4a", 0, 0.3104, 0.3213], ["Se", "4a", 0, 0.3545, 0.687], ["Se", "4a", 0, 0.4963, 0.9121]], "relaxed_in": "r²SCAN+rVV10", "starting_structure": "a measured one from the Crystallography Open Database"}, "values": {"host_band_gap_eV": 1.48, "stable_charges": null, "transition_levels": [{"charges": "-1/-2", "above_valence_band_eV": null, "below_conduction_band_eV": null}], "formation_energy_with_fermi_level_at_valence_band_top_eV": {"+2": 0.84, "-1": null, "-2": 1.88}, "formation_energy_with_fermi_level_in_mid_gap_eV": 0.4, "growth_for_these_energies": {"favours_the_defect": "most", "chemical_potentials_from_elements_at_0_K_eV": {"Ba": -4.83}, "in_equilibrium_with": ["solid BaSe₃ from the Materials Project", "solid BaIn₂Se₄ from the Materials Project", "solid Ba₄Sb₄Se₁₁ from the Materials Project"]}, "opposite_growth": {"chemical_potentials_from_elements_at_0_K_eV": {"Ba": -4.12}, "in_equilibrium_with": ["elemental Sb", "solid BaSe from the Materials Project", "solid Ba₂In₂Se₅ from the Materials Project"], "adds_to_formation_energy_eV": 0.71}}, "ground_state": {"method": "r²SCAN+rVV10", "program": "our DFT code", "energy_above_hull_meV_per_atom": 0, "magnetic_order": "none"}, "notes_on_the_results": {"notes": ["By its imaginary polar vibration the perfect crystal would distort at 0 K, and these numbers are for the undistorted form.", "Charges from +2 to −2 were calculated, in a supercell of 54 atoms whose images lie 11.5 Å apart. There, at one mean-value k-point, away from Γ, VASP relaxed 36 defect structures with PBEsol, and then, with r²SCAN+rVV10, the best at each charge that the defect held. A relaxation stops, often at its first step in the second functional, once it is predicted to gain under 4 meV more in the first or 8 meV in the second, and that gain is counted. One that runs out of steps may have up to 50 meV left. The size correction (after Kumagai and Oba) uses a static permittivity taken as 15 to over 200 by axis. In our DFT code's perturbation theory with r²SCAN a polar vibration is imaginary, at 38i cm⁻¹, so the crystal has no static permittivity of its own, and that vibration is taken as real and very soft. Of two sites it is on the one that is lowest at a charge of −2, by 0.01 eV in PBEsol. Its other charges were started only there, and on another site its levels may differ.", "Aligned by the mean electrostatic potential, HSE06's valence-band top lies 0.19 eV below r²SCAN+rVV10's, and its conduction-band bottom 0.18 eV above r²SCAN+rVV10's, whose gap is 1.10 eV with the supercell's settings. These values leave out spin–orbit coupling, which narrows the ground state's gap by 0.03 eV. Unless it is said below, a deep level stays put while those edges move, so its depth changes by that edge's shift.", "The level (−1/−2) isn't settled: at a charge of −1, the search for a trapped hole found only one that has at most a quarter of its orbital on any one atom, and whose depth this method can't give. Whatever that state's energy, the charges 0 and −2 cross 0.15 eV above the valence-band top and 1.33 eV below the conduction-band bottom.", "At a charge of −2, its 8 nearest Se (at first 3.25 to 3.50 Å away) move by up to 0.2 Å outwards and 0.2 Å inwards. At a charge of +2, one Se atom nearby moves 2.2 Å towards the site, and then has 2 Se at 2.43 Å.", "At a charge of 0 it or the atoms near it can rearrange, but the best such structure that was found misses being stable by 0.22 eV where it comes nearest: one Se atom nearby moves 1.5 Å, and then has 1 Se at 2.45 Å.", "The following capture's numbers are only for information, and aren't settled, since the energy of one of its two charges isn't. At a charge of +1 the defect can capture a hole from the valence-band top, which frees 0.75 eV. The atoms then move, by 11.5 amu^½ Å in mass-weighted distance, and give 0.63 eV to phonons, so the emission peaks at 0.12 eV. Of that relaxation, 0.15 eV is the correction for the cell's size, mostly for the ions' polarisation beyond it. The motion and its forces are only those within the cell. By the forces that set off that motion, the phonons' mean energy is 8 meV, and so the Huang–Rhys factor is 81. That makes the band 0.16 eV wide at half its height in the cold, and 0.43 eV at 300 K. The two states' parabolas cross 0.01 eV up, which is the classical barrier to capture without light. Any error in HSE06's gap passes into these energies. This capture is at the level (+2/+1), 0.75 eV above the valence-band top and 0.73 eV below the conduction-band bottom. That isn't among the levels above, since the state at a charge of +1 misses being stable by 0.49 eV where it comes nearest. In that state, with one unpaired electron and 57% of the atoms' spin on four Se, one Se atom nearby moves 1.5 Å towards the site, and then has 1 Se at 2.37 Å.", "These further numbers aren't settled. By r²SCAN+rVV10's own states, at +2, +1, 0 and −2, (+2/−2) lies 0.26 eV above the valence-band top. At a charge of −1 the search for a trapped hole found one that is bound by 0.19 eV, but only 19% of it lies on its leading atom. The distortion that traps the hole costs 0.40 eV, so that its light would peak at 0.89 eV.", "Whether a charge more positive than −1 is stable isn't known, since that turns on an energy that this method can't give.", "These numbers aren't settled, and are only for information. The charges that came out stable are +2 and −2. With the Fermi level at the valence-band top, the formation energy came out at 1.59 eV at a charge of +1, 1.58 eV at 0 and 1.86 eV or less at −1. A bound isn't a run's energy, but that of the next charge with a weakly bound carrier added. Counted from the valence-band top, the runs put the level (+2/−2) at 0.26 eV.", "With the Fermi level less than 0.54 eV below the conduction-band bottom its energy is below zero, so it would form until it had pushed the Fermi level back."], "on_the_method": {"known_error": "This sort of defect wasn't checked systematically, but donors' levels deeper than 0.1 eV were 0.4 eV from measured ones on average, and anion vacancies' 0.6 eV; formation energies were 0.5 eV off for Schottky and Frenkel pairs, nearly all in halides, and a like calculation of neutral oxygen vacancies was 0.8 eV off."}}, "run_times": {"this_property": ["Our DFT code, r²SCAN single point, 2 runs (18 atoms): 50 s (20 k-points) and 2.4 min (80 k-points) on 4 vCPUs (Intel Xeon).", "Our DFT code, r²SCAN single point with band energies, 2 runs (18 atoms, 20 k-points): 12 s (bands at 21 k-points) and 18 s (bands at 49 k-points) on 16 vCPUs (AMD EPYC).", "Our DFT code, r²SCAN single point with band energies (18 atoms, 20 k-points, bands at 17 k-points): 2.0 min on 4 vCPUs (Intel Xeon).", "Our DFT code, HSE06 single point with band energies (18 atoms, 40 k-points, bands at 2 k-points): 6.8 min on 32 vCPUs (AMD EPYC).", "Our DFT code, r²SCAN single point with band energies (18 atoms, 60 k-points, bands at 4 k-points): 43 s on 4 vCPUs (AMD EPYC).", "Our DFT code, r²SCAN DFPT Γ-point phonons, permittivity and Born charges with their ground state (18 atoms, 40 k-points, further k-points of its own for the field's response): 3.2 min on 16 vCPUs (AMD EPYC).", "Our DFT code, r²SCAN DFPT Γ-point phonons with their ground state (18 atoms, 120 k-points): 3.2 min on 16 vCPUs (AMD EPYC).", "pydefect, finite-size charge corrections, 28 runs: 2 to 6 s each on 4 vCPUs (Intel Xeon), summing to 98 s.", "Its runs, timed or not, include those on the perfect crystal, and any on an element, but not those behind its hull of competing phases."]}}